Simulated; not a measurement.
{"formula": "ZrH2", "space_group": "Fm-3m", "property": "optical response and colour of a metal", "method": {"name": "r²SCAN", "program": "dft", "known_error": "In our tests on 21 metals, its reflectance near 633 nm missed the measured one by 4 percentage points in the median, but by 19 to 28 in copper, TiN and AuAl₂, and in an earlier test by 38 in VN."}, "notes": ["The spectrum is that of independent particles, without local fields or spin–orbit coupling. The free electrons' damping isn't calculated, but taken as 0.1 eV. The transitions between bands are smeared by 0.1 eV, and their lifetimes, which would smooth peaks and dips, are left out.", "A reflectance is a flat surface's at normal incidence, and the colour is that of its mirror reflection in daylight. They and ε are means over polarisations. The film is free-standing and has that mean ε, and the sunlight is AM1.5G. The sphere is far smaller than the wavelength, and a value for a range is a mean over photon energy.", "The lowest plasmon is taken as the first energy at which ε₁ rises through zero with an ε₂ under 2, or under 5 if that zero is sharp. The strongest peak of energy loss can lie far higher. Over 8 eV ε₁ often grazes zero, so the plasmon can be many eV wide, and another zero could have counted. Its energy hasn't been tested against measurement.", "The remaining notes are on the crystal's structure and ground state.", "A real form can lie above another if it is made at high pressure or temperature. DFT can also misrank two forms, as r²SCAN puts rutile above anatase, and hcp Co above bcc."], "values": {"unscreened_plasma_energy_of_free_electrons_eV": 3.25, "lowest_plasmon_eV": 10.92, "interband_onset_eV": null, "reflectance_percent": {"450 nm": 47, "550 nm": 51, "633 nm": 54, "650 nm": 55}, "permittivity_at_633_nm": {"ε1": -1.6, "ε2": 19}, "interband_ε2": {"0.5 eV": 37, "0.75 eV": 33, "1 eV": 28, "1.25 eV": 26, "1.5 eV": 25, "2 eV": 18, "3 eV": 9.6, "5 eV": 9.2}, "plasmonic_quality_−ε1/ε2_at_633_nm": 0.09, "colour_CIELAB": {"L*": 77, "a*": 0, "b*": 4, "C*": 4}, "sunlight_absorbed_by_an_opaque_piece_percent": 46, "daylight_through_a_10_nm_film_percent": 28, "absorption_of_a_small_sphere_in_water_um2_per_um3": {"400 to 700 nm": 20, "700 to 1350 nm": 5.4}, "mean_interband_ε2_from_800_to_2500_nm": 29}, "structure": {"cell": {"a": 4.799}, "sites": [["Zr", "4a", 0, 0, 0], ["H", "8c", 0.25, 0.25, 0.25]], "relaxed_in": "r²SCAN", "starting_structure": "a calculated one from the Materials Project"}, "ground_state": {"method": "r²SCAN", "program": "dft", "energy_above_hull_meV_per_atom": 10, "magnetic_order": "none"}, "notes_on_the_results": {"notes": ["The mean ε₁ first rises through zero at 0.66 eV, but with an ε₂ of 37 that is too damped to count as a plasmon. The lowest zero that is sharp, or has little loss, is the plasmon at 10.92 eV.", "Up to 8 eV, the mean ε₂ of the transitions between bands has a local peak of 9.6 at 4.9 eV. It is already over 1 at 0.3 eV, the lowest energy that is looked at, so no onset is given. A clear window, in which it stays under 1 just above the plasmon, is looked for only where the plasmon lies under 5 eV.", "Between 0.5 and 5 eV, a small sphere of it in water absorbs with its most prominent peak at 3.96 eV, where its cross-section for each volume is 57 μm² per μm³ and ε is −0.70 + 6.2i. The sphere's plasmon needs ε₁ near −3.5 and a small ε₂.", "The remaining notes are on the crystal's structure and ground state.", "The crystal lies 10 meV per atom above another structure of this formula, a measured one (COD 1521837) in space group I4/mmm."]}, "run_times": {"this_property": ["r²SCAN single point with independent-particle optics (3 atoms, 13×13×13 k-mesh, 16 empty bands): 17 s on 4 vCPUs (AMD EPYC)."]}}